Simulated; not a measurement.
{"formula": "KV2O4(IO3)3", "space_group": "Ima2", "property": "relaxed structure and ground state", "method": {"name": "PBEsol", "program": "VASP 6.6.1", "in_general": "The crystal is relaxed with density functional theory in VASP, a plane-wave PAW code, using PBEsol, a GGA functional, with spin. DFT starts from a learned potential's guess (PET-MAD or PET-OMat) where that lies near the starting structure, and from the starting structure too where the guess goes far. A few collinear magnetic orders are tried wherever a moment survives, and the relaxation keeps the starting symmetry unless such an order lowers it. All this is at 0 K, for perfectly ordered crystals, without zero-point energy, spin–orbit coupling, a Hubbard U or long-range dispersion forces. VASP gives the energies, forces and stresses, and our own optimiser moves the atoms and the cell, with the stress corrected for the finite cutoff."}, "values": {"volume_Å3_per_atom": 14.53, "density_g_per_cm3": 4.39, "formation_energy_eV_per_atom": -1.274, "band_gap_eV": 1.42, "least_direct_gap_eV": 1.42, "magnetic_order": "none"}, "structure": {"cell": {"a": 13.773, "b": 10.188, "c": 7.871}, "sites": [["K", "4b", 0.25, 0.1064, 0.0006], ["V", "8c", 0.1285, 0.0185, 0.4576], ["I", "4b", 0.25, 0.7276, 0.2129], ["I", "8c", 0.0089, 0.2504, 0.2214], ["O", "4a", 0, 0, 0.5086], ["O", "4b", 0.25, 0.5174, 0.8775], ["O", "4b", 0.25, 0.6572, 0.4242], ["O", "8c", 0.034, 0.1584, 0.9127], ["O", "8c", 0.0997, 0.1129, 0.2533], ["O", "8c", 0.099, 0.6547, 0.7886], ["O", "8c", 0.1489, 0.6197, 0.1307], ["O", "8c", 0.152, 0.1426, 0.5813]], "relaxed_in": "PBEsol", "starting_structure": "a measured one from the Crystallography Open Database", "before_relaxation": {"space_group": "Ima2", "cell": {"a": 14.136, "b": 10.201, "c": 8.064}, "sites": [["K", "4b", 0.25, 0.1102, 0], ["V", "8c", 0.1285, 0.0163, 0.4576], ["I", "4b", 0.25, 0.7178, 0.2138], ["I", "8c", 0.0088, 0.2446, 0.2306], ["O", "4a", 0, 0, 0.5167], ["O", "4b", 0.25, 0.5158, 0.8722], ["O", "4b", 0.25, 0.6489, 0.4195], ["O", "8c", 0.0384, 0.1574, 0.9034], ["O", "8c", 0.0968, 0.111, 0.2551], ["O", "8c", 0.0973, 0.6564, 0.8021], ["O", "8c", 0.1522, 0.6196, 0.1287], ["O", "8c", 0.1542, 0.1411, 0.5747]]}}, "measured": ["Measured at an unlisted temperature: a = 14.136 Å, b = 10.201 Å and c = 8.064 Å (Sun et al., Journal of the American Chemical Society, 2011; COD 4105915). The relaxed volume is 5.0% smaller. In the measured cell, the relaxed fractional coordinates put every atom within 0.11 Å of its measured place."], "notes_on_the_results": {"notes": ["Relaxed KV₂O₄(IO₃)₃: space group Ima2, 38 atoms in the primitive cell, 14.53 Å³ per atom, 4.39 g/cm³", "Neighbours: K has 10 O at 2.75 to 3.58 Å [6 more O at 3.96 to 4.07 Å]. V has 6 O (1 at 1.63, 4 at 1.82 to 1.98 and 1 at 2.25 Å) [VO₆ octahedron, uneven bonds, angles 79 to 100°]. I1 has 5 O (1 at 1.81, 2 at 1.89 and 2 at 2.47 Å) [IO₃ trigonal pyramid]. I2 has 3 O (1 at 1.80, 1 at 1.85 and 1 at 1.89 Å) [IO₃ trigonal pyramid]. O1 has 2 V at 1.82 Å (155° apart). O2 has 2 V at 1.83 Å (133° apart) and 1 K at 3.22 Å. O3 has 1 I at 1.81 Å and 1 K at 2.75 Å. O4 has 1 I at 1.80 Å and 1 K at 3.10 Å. O5 has 1 I at 1.89 Å, 1 V at 1.92 Å (I–O–V 128°) and 1 K at 2.87 Å. O6 has 2 I at 1.85 and 2.47 Å and 1 V at 2.25 Å. O7 has 1 I at 1.89 Å and 1 V at 1.98 Å (I–O–V 139°). O8 has 1 V at 1.63 Å and 2 K at 2.96 and 3.58 Å. The shortest V–V distance is 3.35 Å.", "Formation energy: −1.274 eV per atom, from bcc K (space group Im-3m), bcc V (space group Im-3m), solid I₂ (space group Cmce) and O₂ molecules.", "Magnetism: no moments survive from a start with parallel spins.", "Band gap (PBEsol): 1.42 eV, direct, at the zone-boundary point k = (1, 0, 0). Here k is in the reciprocal axes of the conventional cell."]}, "run_times": {"this_calculation": ["The learned potential PET-OMat, first guess at the structure, which DFT may not use (38 atoms): 9 s on 4 vCPUs (Intel Xeon).", "VASP, PBEsol single point, 2 runs (38 atoms): 4.1 min (45 k-points) and 6.2 min (16 k-points, spin-polarised, light settings) on 32 vCPUs.", "The learned potential PET-OMat, finite-difference Hessian to precondition DFT's relaxation (38 atoms): 23 s on 4 vCPUs (Intel Xeon).", "VASP, PBEsol relaxation (38 atoms, 16 k-points, 6 steps): 14 min on 32 vCPUs (AMD EPYC).", "VASP, PBEsol single point with band energies (38 atoms, 3×3×3 k-mesh, bands at 41 k-points): 8.4 min on 32 vCPUs (Intel Xeon).", "Together these used 17 vCPU-hours."]}}